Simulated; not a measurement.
{"formula": "CdGeAs2", "space_group": "I-42d", "property": "core-level shift in X-ray photoemission", "of": {"line": "Ge 3d", "reference": "germanium, in space group 227"}, "method": {"name": "r²SCAN without spin–orbit coupling, with a core electron taken out of one atom in a supercell of 64 atoms, and the valence electrons relaxed (ΔSCF). Our own script subtracts the reference crystal's result", "program": "VASP 6.6.1, with our DFT code and pydefect 0.10.1 for a charged supercell's images", "known_error": "In our tests on 31 lines of mostly covalent crystals with a gap and no oxygen or halogen, it missed the measured shifts by 0.3 eV on average, usually too high, and by about 0.9 in diamond, AlN and ZnS, while in ionic oxides most shifts were about 1 eV too high."}, "notes": ["The hole leaves the supercell charged. The screening part includes a correction of +0.12 eV for its periodic images, with the electrons' permittivity of 14.2 to 16.0 that our DFT code gives in r²SCAN.", "Counted from the valence band's top, as the known error's measurements of such crystals are too, a shift tells as much of that top as of the atom's charge. Counted from the Fermi level, as most spectra are, the line would lie higher by up to that top's real distance from the conduction band. The top is r²SCAN's, whose error differs between kinds of state, so a small shift between two crystals with unlike tops may be the functional's.", "The reference is counted from its valence band's top, so the shift is higher than it would be from its Fermi level, by up to its gap. The reference's hole is corrected for its periodic images, and that is subtracted with it.", "A positive shift is a higher binding energy than the reference's. The initial-state part is from the level's depth in the ground state, and the screening part is positive where the hole is screened less well than in the reference. Satellites, vibrations and surfaces are left out.", "The level's depth is from the crystal's own cell, and the screening part from two runs of the supercell with the same settings, with the hole and without. There the hole's atom is a species of its own, and the others may have softer PAW files.", "The reference was calculated at its measured structure."], "caution": "The crystal's structure or ground state is in some doubt; see the notes after the results.", "values": {"binding_energy_from_the_valence_band_top_eV": 29.78, "binding_energy_shift_eV": 0.42, "initial_state_part_eV": 0.41, "screening_part_eV": 0.01, "counted_from": "the valence band's top", "reference_counted_from": "the valence band's top"}, "structure": {"cell": {"a": 5.957, "c": 11.236}, "sites": [["Cd", "4a", 0, 0, 0], ["Ge", "4b", 0, 0, 0.5], ["As", "8d", 0.2784, 0.25, 0.125]], "relaxed_in": "r²SCAN+rVV10", "starting_structure": "a calculated one from the Materials Project"}, "ground_state": {"method": "r²SCAN+rVV10", "program": "our DFT code", "energy_above_hull_meV_per_atom": 0, "magnetic_order": "none"}, "notes_on_the_results": {"notes": ["The remaining notes are on the crystal's structure and ground state.", "In r²SCAN+rVV10, a gap as narrow as this crystal's is often half the real one, or less."]}, "run_times": {"this_property": ["Our DFT code, r²SCAN DFPT permittivity and Born charges with their ground state (8 atoms, 200 k-points, further k-points of its own for the field's response): 81 s on 16 vCPUs (AMD EPYC).", "Our DFT code, r²SCAN DFPT permittivity and Born charges with their ground state (2 atoms, 9×9×9 k-mesh, 9×9×9 k-mesh for the density and further k-points of its own for the field's response): 6 s on 4 vCPUs (AMD EPYC).", "pydefect, image-charge correction, 2 runs: 2 to 3 s each on 4 vCPUs (AMD EPYC).", "Its runs, timed or not, include those on its reference."]}}